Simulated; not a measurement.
{"formula": "RuI2Br", "space_group": "Amm2", "property": "plasma frequency and Fermi velocity", "method": {"name": "r²SCAN+rVV10", "program": "The DFT code and BoltzTraP2 26.3.1", "known_error": "In our tests on 28 metals, its plasma frequencies missed the measured ones by 13% in the median and were mostly too high, most of all in the magnets Fe and FeSn, at 1.7 and 2.6 times the measured."}, "notes": ["BoltzTraP2 interpolated the bands from 372 irreducible k-points. The sums over the Fermi surface are at 300 K, without spin–orbit coupling. The plasma frequency is Drude's, unscreened. All electrons are taken to have one mean free path λ, which isn't calculated. Correlations that make electrons heavier are left out."], "caution": "Some of these results are doubtful; see the notes after them.", "structure": {"cell": {"a": 6.085, "b": 11.773, "c": 6.904}, "sites": [["Ru", "4c", 0.278, 0, 0], ["I", "2a", 0, 0, 0.3092], ["I", "2b", 0.5, 0, 0.6707], ["I", "4d", 0, 0.1559, 0.851], ["Br", "4e", 0.5, 0.1548, 0.1514]], "relaxed_in": "r²SCAN+rVV10", "starting_structure": "a calculated one from the Open Quantum Materials Database"}, "values": {"plasma_frequency_eV": 0.3, "rms_fermi_velocity_1e5_m_per_s": 1.14, "resistivity_times_mean_free_path_1e-16_ohm_m2": 716, "lowest_plasma_frequency_eV": 0.29, "highest_plasma_frequency_eV": 0.32, "resistivity_times_mean_free_path_along_best_axis_1e-16_ohm_m2": 655, "resistivity_times_mean_free_path_along_worst_axis_1e-16_ohm_m2": 873}, "ground_state": {"method": "r²SCAN+rVV10", "program": "dft", "energy_above_hull_meV_per_atom": 7, "magnetic_order": "none"}, "notes_on_the_results": {"notes": ["The plasma frequency is 0.32 eV along c, 0.30 along b and 0.29 along a, with a root mean square of 0.30. On their own k-mesh, these sums have 0.084 states per eV and atom at the Fermi level.", "The resistivity times λ is 655 × 10⁻¹⁶ Ω m² along c, 660 along b and 873 along a, with a harmonic mean of 716.", "In this method it has few carriers, whose number rests on a slight overlap of the bands, so these figures are only rough.", "The remaining notes are on the crystal's structure and ground state.", "The ground state's bands, in r²SCAN+rVV10, touch or overlap only slightly, and that functional can close a real gap.", "Spin–orbit coupling takes the ground state's density of states at the Fermi level from 0.14 to 0.07 per eV per atom."]}, "run_times": {"this_property": ["r²SCAN+rVV10 single point with band energies, 5 runs (8 atoms, 192 k-points): from 10 s (bands at 60 k-points) to 69 s (bands at 320 k-points) on 16 vCPUs, summing to 3.5 min.", "BoltzTraP2, band interpolation and Boltzmann transport, 3 runs (8 atoms, 4 bands): from 3 s (60 irreducible k-points) to 4 s (155 irreducible k-points) on 4 vCPUs (AMD EPYC), summing to 10 s.", "Together these used 57 vCPU-minutes."]}}